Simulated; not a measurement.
{"formula": "MoO3", "space_group": "Pnma", "property": "band gap", "method": {"name": "HSE06, without phonons or spin–orbit coupling, but for the values that name the coupling", "program": "dft", "known_error": "In our tests on 25 oxides of early transition metals to which it gave 2 to 4 eV, HSE06 missed the measured gap, mostly an edge of absorption, by 0.4 eV on average, and was usually too wide."}, "notes": ["The remaining notes are on the crystal's structure and ground state.", "A crystal with this formula and space group has been made, but this one began from another, predicted structure, and needn't have the same arrangement of atoms."], "structure": {"cell": {"a": 7.186, "b": 5.565, "c": 5.523}, "sites": [["Mo", "4c", 0.2592, 0.25, 0.167], ["O", "4c", 0.4968, 0.25, 0.3115], ["O", "8d", 0.2151, 0.5078, 0.4743]], "relaxed_in": "r²SCAN", "starting_structure": "a guess, made by putting other elements into another crystal's structure, and relaxing or resizing it with learned potentials"}, "values": {"band_gap_eV": 2.99, "gap_type": "direct", "valence_top_at": "Γ", "conduction_bottom_at": "Γ", "least_direct_gap_eV": 2.99, "band_gap_with_spin_orbit_eV": 2.97}, "measured": ["Measured: band gap 2.9 eV (direct).", "Measured: band gap 2.9 eV (crystalline).", "Measured: band gap 2.9 eV.", "Measured on MoO3 (orthorhombic alpha-MoO3, Pnma): smallest direct gap 3.2 eV (nanostructure, diffuse reflectance spectroscopy)."], "ground_state": {"method": "r²SCAN", "program": "dft", "energy_above_hull_meV_per_atom": 0, "band_gap_eV": 2.09, "magnetic_order": "none"}, "notes_on_the_results": {"notes": ["The gap with spin–orbit coupling is HSE06's, less the 0.02 eV that the coupling takes from the gap in r²SCAN on this structure."]}, "run_times": {"this_property": ["HSE06 single point with band energies (16 atoms, 54 k-points, bands at 5 k-points): 24 s on 16 vCPUs (AMD EPYC).", "r²SCAN+SOC single point with band energies (16 atoms, 48 k-points, with a search for the band edges over many further k-points): 10 s on 16 vCPUs (AMD EPYC).", "Together these used 9.1 vCPU-minutes.", "Of these, the runs added for a study of the band edges with spin–orbit coupling (methods run: r²SCAN+SOC) used 2.7 vCPU-minutes.", "A calculation may also rest on runs that weren't added for it."]}}